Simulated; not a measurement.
{"formula": "Ba2BiSbO6", "space_group": "R-3", "property": "self-trapping of a carrier as a small polaron", "of": {"carrier": "electron"}, "method": {"name": "r²SCAN supercell at one k-point, searched from several distortions in PBEsol, with the carrier's self-interaction avoided by taking its energy from an orbital of the distorted, neutral cell and its forces from a run with a twentieth of it", "program": "VASP 6.6.1, with our DFT code for the permittivities", "known_error": "In 34 cases in oxides and halides, of which only three were free holes, it agreed with measurement on whether a carrier traps itself."}, "notes": ["A starting distortion around a single atom was calculated for Bi and Sb, and for no other element.", "The values leave out spin–orbit coupling.", "The remaining notes are on the crystal's structure and ground state.", "With spin–orbit coupling a gap in r²SCAN is usually too narrow, so it needn't be nearer the real one than the gap without."], "structure": {"cell": {"a": 6.08, "c": 14.73}, "sites": [["Ba", "6c", 0, 0, 0.251], ["Bi", "3a", 0, 0, 0], ["Sb", "3b", 0, 0, 0.5], ["O", "18f", 0.027, 0.4679, 0.2448]], "relaxed_in": "r²SCAN", "starting_structure": "a measured one from the Crystallography Open Database"}, "values": {"trapping_energy_eV": 0.0}, "ground_state": {"method": "r²SCAN", "program": "our DFT code", "energy_above_hull_meV_per_atom": 0, "magnetic_order": "none"}, "notes_on_the_results": {"notes": ["The supercell has 60 atoms, and its images lie 10.4 Å apart. In that cell, at one mean-value k-point, away from Γ, VASP relaxed two starting distortions with PBEsol, in which none bound the electron, and then the likeliest of them with r²SCAN. In r²SCAN, at that k-point, the undistorted cell's lowest empty orbital is 41% on Bi, 34% on O and 22% on Sb, counting only what lies within spheres about the atoms, which would miss much of it if it is s-like.", "No self-trapped electron was found. From the likeliest starting structure it spread too far to count as localised in both functionals, even when the forces that it exerts on the atoms were artificially increased. So the trapping energy is given as 0. A large polaron, wider than the cell, isn't ruled out.", "The remaining notes are on the crystal's structure and ground state.", "Without spin–orbit coupling, a wide gap in r²SCAN of an oxide of Bi is typically within about 10% of the measured edge of absorption."]}, "run_times": {"this_property": ["Our DFT code, r²SCAN single point (10 atoms, 4×4×4 k-mesh): 6 s on 4 vCPUs (AMD EPYC).", "Our DFT code, r²SCAN DFPT Γ-point phonons, permittivity and Born charges with their ground state (10 atoms, 4×4×4 k-mesh, further k-points of its own for the field's response): 26 s on 16 vCPUs (AMD EPYC)."]}}